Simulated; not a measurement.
{"material": "amorphous Ti₆₀Zr₂₅Al₁₅ oxide", "nominal_atomic_percent": {"Al": 5.13, "O": 65.81, "Ti": 20.51, "Zr": 8.55}, "how_its_cells_were_made": "The learned potential PET-MAD-S 1.6 cooled 6 melts of about 99 atoms (starting temperature 3300 to 3800 K) at 74 to 85 K/ps, with its pressure corrected to DFT's, to 45% of their starting temperature, and then to 300 K in a few ps. VASP, in r²SCAN+rVV10 without spin, then relaxed each glass's atoms and volume at 0 K. Springs kept the hot anions from pairing. So fast a quench leaves more disorder than a real glass has, and the composition may really crystallise or unmix.", "cell": "Number 1 of 6. One cell's values scatter about the glass's.", "atoms_in_the_cell": {"Al": 6, "O": 65, "Ti": 20, "Zr": 8}, "structure": {"method": "A learned potential's quench, last relaxed in r²SCAN+rVV10 by our DFT code.", "cubic_cell_side_angstrom": 10.48, "positions_angstrom": {"Al": [[8.68, 6.84, 10.12], [9.76, 1.05, 8.5], [5.77, 6.34, 10.33], [6.56, 0.98, 7.87], [10.3, 1.61, 0.7], [2.14, 7.7, 10.35]], "O": [[2.46, 3.98, 2.22], [5.12, 3.42, 3.08], [6.67, 7.11, 6.49], [0.75, 4.83, 7.71], [9.45, 4.38, 10.08], [10.4, 5.55, 3.02], [8.72, 6.21, 8.47], [2.74, 1.72, 3.26], [8.42, 8.59, 10.28], [10.43, 9.26, 4.54], [9.83, 3.36, 4.63], [2.02, 9.76, 6.01], [0.26, 0.11, 7.4], [5.24, 10.41, 7.39], [1.59, 7.18, 6.43], [9.38, 8.3, 2.43], [0.55, 1.08, 3.76], [3.63, 8.61, 0.41], [1.83, 7.25, 3.8], [3.57, 5.39, 6.76], [9.66, 8.19, 7.13], [2.97, 0.54, 8.98], [1.0, 8.55, 9.27], [2.87, 6.64, 9.08], [8.1, 0.44, 8.45], [5.12, 5.29, 9.01], [5.64, 7.77, 9.26], [10.11, 0.12, 1.88], [9.89, 0.07, 10.08], [5.29, 8.48, 3.01], [6.09, 0.24, 9.82], [2.22, 6.48, 1.18], [4.92, 6.22, 1.38], [7.39, 10.07, 1.74], [0.08, 3.09, 1.78], [7.39, 5.9, 0.28], [6.79, 6.14, 3.76], [9.23, 2.65, 7.6], [2.04, 4.53, 4.96], [6.14, 3.64, 0.42], [4.1, 6.09, 3.79], [10.28, 6.85, 0.37], [9.22, 0.9, 5.39], [7.17, 1.19, 3.53], [7.38, 9.05, 4.43], [1.76, 1.19, 0.9], [8.73, 4.93, 6.44], [7.95, 4.23, 2.34], [4.47, 7.89, 5.54], [4.44, 2.77, 5.64], [3.19, 3.24, 8.19], [3.6, 8.62, 7.77], [6.94, 1.59, 6.2], [7.27, 3.56, 4.83], [1.84, 4.25, 10.08], [4.79, 0.88, 1.83], [5.05, 0.41, 4.56], [2.92, 9.59, 3.27], [6.1, 2.6, 8.37], [9.15, 6.86, 4.88], [3.81, 2.65, 0.13], [1.4, 8.85, 1.41], [0.43, 2.13, 9.43], [1.7, 2.09, 5.86], [8.44, 1.9, 0.44]], "Ti": [[3.77, 2.6, 2.04], [6.2, 7.75, 4.51], [8.5, 6.83, 6.71], [2.27, 2.0, 9.66], [2.36, 5.01, 8.58], [7.81, 0.01, 10.42], [0.69, 0.51, 5.59], [2.98, 3.4, 6.26], [2.59, 6.29, 5.24], [6.02, 2.16, 4.7], [5.07, 3.46, 9.43], [0.88, 8.69, 7.44], [10.18, 8.96, 0.65], [10.42, 7.6, 3.72], [8.59, 2.55, 5.85], [9.56, 4.46, 8.18], [7.93, 3.77, 0.67], [1.68, 0.14, 2.47], [5.83, 10.38, 2.81], [5.38, 5.26, 2.86]], "Zr": [[8.69, 4.97, 4.08], [1.15, 3.1, 3.6], [3.35, 7.74, 2.4], [8.84, 10.28, 3.52], [4.75, 6.96, 7.59], [0.72, 5.07, 1.12], [4.0, 9.82, 5.93], [4.45, 9.65, 9.35]]}}, "density": {"method": "The volume that VASP's r²SCAN+rVV10 gave after the learned potential's quench.", "known_error": "It was 4% from the measured density (root mean square) in 45 oxide glasses and dense films.", "g_per_cm3": 4.17}, "thermal_conductivity": {"method": "Calculated by the harmonic theory of Allen and Feldman, in r²SCAN+rVV10 without spin, by our plane-wave PAW DFT code. That relaxed the cell's atoms again at its volume, to 0.003 eV/Å, and found its force constants by perturbation theory, at 500 eV and Γ. They were interpolated to 4×4×4 wavevectors, with the long-ranged forces of the Born charges. A mode's diffusivity sums its couplings to the others by the heat flux, and we gave that sum's delta function a Gaussian's standard deviation of 1.3 meV, which is four spacings of the lower half of the modes. The modes have Bose–Einstein statistics, and the structure is frozen at every temperature. Anharmonicity, the long free paths of sound waves, any electrons' heat and a film's interfaces are left out.", "known_error": "It usually reads low, and it failed its check on films. For about 55 bulk oxide glasses at room temperature, it gave a median 0.8 of the measured value, and 0.65 to 1.1 for eight in ten. About a quarter of those were measured as diffusivities, which we multiplied by our own heat capacities. For 19 oxide and nitride films the median was 0.8 too, but that range was 0.5 to 1.6, and it predicted the changes between one laboratory's films no better than assuming none. In–Zn and In–Ga–Zn oxides read 0.45 to 0.75, and no oxide of Hf or Zr could be checked. Other temperatures are nearly unchecked, and the cold values can be much lower still, as Si₃N₄'s was at 100 K.", "at_300_k_w_per_m_k": 1.19, "along_x_y_and_z_at_300_k_w_per_m_k": [1.17, 1.23, 1.18], "by_temperature_w_per_m_k": {"100 K": 0.532, "150 K": 0.783, "200 K": 0.966, "250 K": 1.1, "300 K": 1.19, "400 K": 1.31, "500 K": 1.38, "600 K": 1.42}}, "dielectric_response": {"method": "Perturbation theory in r²SCAN+rVV10 by our DFT code, on a shifted 2×2×2 mesh, with the ions' part from the harmonic modes at Γ. One soft mode can dominate that part in a cell.", "known_error": "These weren't themselves checked against measurements. In 356 oxide cells both constants were a median 2% above those of a method in VASP, whose static constant erred by about 25% against measured oxides. That one was 1.6 to 1.8 times too high for five of nine films with much La or Zr, and only 0.4 to 0.6 of the four highest measured constants, those of Nb₂O₅, SrTa₂O₆, LaLuO₃ and a bismuth borate.", "electronic_dielectric_constant": 4.84, "static_dielectric_constant": 23.3, "mean_born_charges_e": {"Al": 3.19, "O": -2.49, "Ti": 4.96, "Zr": 5.4}}, "run_times": ["r²SCAN+rVV10 relaxation, perturbation theory with a field and Allen–Feldman sums in our DFT code (99 atoms): 518 s on 16 vCPUs (AMD EPYC)."]}